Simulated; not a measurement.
{"title": "HCOOH breaking the last Si–O back bond of (*O)Si(OH)₃, on α-quartz SiO₂(0001) with 9.7 geminal silanols per nm² (after 1 H₂O)", "sort": "cleavage of the last back bond", "process": "chemical etching, by neutral molecules or atoms in a vacuum, with no ions, light or solvent", "equation": "(*O)Si(OH)₃ + HCOOH(g) → *OH + Si(OCHO)(OH)₃(g)", "notation": "A star marks an atom that is bound to the rest of the solid, a dot a dangling bond, and (g) one molecule or atom in the gas.", "surface": "α-quartz SiO₂(0001) with 9.7 geminal silanols per nm². The surface had already been through (*O)₂Si(OH)₂ + H₂O(g) → (*O)Si(OH)₃ + *OH. Each earlier step gave the lowest such product that a search found, whatever its barrier.", "molecules": ["HCOOH, formic acid"], "series": [{"series": "A molecule breaks one of a surface atom's bonds (the proton's relay: none; the surface: α-quartz SiO₂(0001) with 9.7 geminal silanols per nm²; the site: 1; the bond: to *O (a back bond); the atom's end groups: (OH)₃; the atom's bonds to the solid: 1; the earlier steps: 1 × H₂O)", "what_changes": "the etchant", "here": "HCOOH"}, {"series": "A molecule breaks one of a surface atom's bonds (the etchant: HCOOH; the proton's relay: none; the surface: α-quartz SiO₂(0001) with 9.7 geminal silanols per nm²; the site: 1; the atom's end groups at first: (OH)₂; the kind of bond: one to the solid; the earlier steps' gas: H₂O)", "what_changes": "the number of earlier steps on that atom", "here": "1, (*O)Si(OH)₃, bond to *O (a back bond)"}], "method": {"slab": "The slab was cut from the bulk crystal, with five planes of Si. Its lowest layers are held at the bulk's places, and their cut bonds are capped with OH. Its top was annealed with the learned potential PET-MAD-S 1.6, and r²SCAN+rVV10 then chose among several forms. For this record DFT relaxed all but the 56 held atoms of the slab's 150 (Si₃₅H₃₀O₈₅), in a periodic cell of 12.88 by 12.88 Å at 120° (1.44 nm²) that is 27.5 Å high.", "dft": "Plane-wave PAW DFT, with a cutoff of 540 eV (around which the plane waves fade out), the Γ point alone, Gaussian smearing of 0.01 eV and a dipole correction. Each gas is one molecule in a box, at the same cutoff. Structures were converged on r²SCAN+rVV10's own forces, to 0.03 eV/Å unless a doubt says otherwise, by our optimiser, in which a learned potential only chooses the next point. Each energy is then a single point with a search for lower electronic states, magnetic ones included. The values in HSE06-D3(BJ), rev-vdW-DF2, RPBE and ωB97M-V are such single points on r²SCAN+rVV10's structures, and not those methods' own minima or saddles. RPBE has no dispersion term, so can put a state that dispersion binds, as it does a large adsorbed molecule, far too high.", "search": "Paths were searched with the potential PET-MAD (PET-MAD-S 1.6, learned from r²SCAN without spin), with D3(BJ) added. From 1 choice of reacting atoms it relaxed 178 poses with the bonds half made, tried to climb from 10 of them to saddles, and drove the bonds from 42 other starts, and found 8 paths, repeats included. 6 of the lowest paths were then tried in DFT. The record gives one that runs downhill from the gas if there is one, and otherwise the lowest, preferring those without side reactions. Each saddle has a negative curvature in DFT, and was followed down on both sides. A lower path, or another reaction altogether, may exist. Any barrier between the gas and the path's start wasn't searched for in DFT. Beside those counts, a second search from 23 new starts, with another learned potential, offered DFT no further path. The lowest product was also sought by a second search, from new starts.", "clusters": "A value “on a cluster” is the slab's in ωB97M-V, plus the named method's less ωB97M-V's on CH8O6Si2, which is cut from each structure around the reacting atoms, with H on its 3 cut bonds. A gas is its own cluster. Those runs are the DFT code's, all-electron and scalar-relativistic, with the functionals in x2c-TZVPPall with added diffuse functions, and with no counterpoise correction. CCSD(T) is on restricted Hartree–Fock orbitals, with a frozen core and frozen natural orbitals, in x2c-TZVPPall, and MP2 adds the step to x2c-QZVPPall with diffuse functions, without extrapolating. Whatever the cluster leaves out, such as most of a molecule's binding by dispersion, stays the hybrid's. As a test of the cut, the change from r²SCAN+rVV10 to ωB97M-V in the barrier differs by 0.04 eV between cluster and slab, or 2% of that value.", "zero_point_terms": "They are harmonic, from the vibrations of 14 atoms at and around the reacting bonds, with all the others held.", "warnings": "The optimiser's points go through the program's interface for dynamics, which can warn of a trajectory's energy whenever the search jumps to an unrelated structure. A real change of electronic state at a given structure shows against its single point, and is then listed as a doubt."}, "known_errors": ["Where 17 saddles from the same search were set against experiments, mostly for small molecules on silicon and metals, r²SCAN+rVV10's energy from the gas was off by 0.38 eV on average (70% of their mean size), and too low in 16. Against seven measured activation energies of eliminations from silanes, halodisilanes and germanes in the gas, r²SCAN+rVV10 with zero-point terms was off by 0.18 eV on average (8%), and missed our mark on the changes between like reactions (0.28 eV off, or about 100% of their mean size). On those molecules ωB97M-V (7%) and CCSD(T) (5%) met our marks. The highest step of one atom's removal didn't predict the measured activation energies of eight whole etches of Si and SiO₂, and missed our mark. Three of those, all by halogens or their atoms, had a stage for which no path to a stable product was found, and the other five were off by 0.8 eV on average (about 80%).", "In a random 44 steps with a whole barrier, a harder search from another seed moved that by a mean 0.04 eV (3%), and lowered no highest saddle by over 0.05 eV, but in two it found only a barrier 0.3 or 0.5 eV (5 or 48%) higher. Of eight with a partial or stray path, it lowered one by 1.05 eV (75% of those barriers' mean). Of 11 with no barrier, it gave a saddle in one. ", "Energies are electronic ones, extrapolated to no smearing, with no zero-point, thermal or entropy terms and no spin–orbit coupling. They hold for this slab and coverage, and the slab's size wasn't varied for this case.", "A surface that earlier steps prepared may not be in its lowest form. "], "reacting_bonds": {"mechanism_searched": "The reacting Si atom gains OCHO, and the O atom from which it parts gains H.", "site_and_mechanism": "directly", "bonds_to_form": ["Si85–O153", "O78–H154"], "bonds_to_break": ["O151–H154", "Si85–O78"]}, "outcome": "Two saddles were found on the path.", "values": [{"quantity": "barrier", "definition": "The energy of saddle 1 less that of the path's start. It's the path's largest rise from a minimum to a later saddle. Each method takes its own largest such value, among the sound states that it calculated, so in CCSD(T) on a cluster and ωB97M-V it's from the path's start to saddle 2.", "eV": {"r²SCAN+rVV10": 2.11, "CCSD(T) on a cluster": 2.15, "HSE06-D3(BJ)": 2.35, "rev-vdW-DF2": 2.27, "RPBE": 3.05, "ωB97M-V": 2.1}, "agreement": "The slab's 4 methods with dispersion span 0.25 eV, or 12% of r²SCAN+rVV10's value.", "zero_point_term_to_add_eV": {"r²SCAN+rVV10": 0.03}}, {"quantity": "saddle's energy from the gas", "definition": "The energy of saddle 1 less that of the reactants apart. It's negative where the saddle lies below the gas's level. Each method takes its own largest such value, among the sound states that it calculated, so in CCSD(T) on a cluster and ωB97M-V it's from the reactants apart to saddle 2.", "eV": {"r²SCAN+rVV10": 1.35, "CCSD(T) on a cluster": 1.46, "HSE06-D3(BJ)": 1.58, "rev-vdW-DF2": 1.53, "RPBE": 2.62, "ωB97M-V": 1.41}, "agreement": "The slab's 4 methods with dispersion agree on the sign, and span 0.23 eV, or 17% of r²SCAN+rVV10's value. RPBE, without dispersion, has the same sign as r²SCAN+rVV10.", "zero_point_term_to_add_eV": {"r²SCAN+rVV10": 0.09}}, {"quantity": "reverse barrier", "definition": "The energy of saddle 1 less that of the path's end. It's the largest such rise on the way back from the path's end. Each method takes its own largest such value, among the sound states that it calculated, so in CCSD(T) on a cluster and ωB97M-V it's from the path's end to saddle 2.", "eV": {"r²SCAN+rVV10": 1.58, "CCSD(T) on a cluster": 1.62, "HSE06-D3(BJ)": 1.8, "rev-vdW-DF2": 1.75, "RPBE": 2.48, "ωB97M-V": 1.57}, "agreement": "The slab's 4 methods with dispersion span 0.23 eV, or 15% of r²SCAN+rVV10's value.", "zero_point_term_to_add_eV": {"r²SCAN+rVV10": 0.04}}, {"quantity": "adsorption energy", "definition": "The energy of the path's start less that of the reactants apart. It's negative where the gas binds, before it reacts. Only places near the reacting sites were searched.", "eV": {"r²SCAN+rVV10": -0.76, "CCSD(T) on a cluster": -0.69, "HSE06-D3(BJ)": -0.77, "rev-vdW-DF2": -0.73, "RPBE": -0.43, "ωB97M-V": -0.69}, "agreement": "The slab's 4 methods with dispersion agree on the sign, and span 0.08 eV, or 11% of r²SCAN+rVV10's value. RPBE, without dispersion, has the same sign as r²SCAN+rVV10.", "zero_point_term_to_add_eV": {"r²SCAN+rVV10": 0.06}}, {"quantity": "reaction energy", "definition": "The energy of the products apart less that of the reactants apart. It's negative where the step releases energy. The surface after was relaxed from this path's end, and may not be in its lowest form.", "eV": {"r²SCAN+rVV10": 0.99, "CCSD(T) on a cluster": 0.99, "HSE06-D3(BJ)": 0.95, "rev-vdW-DF2": 0.84, "RPBE": 0.04, "ωB97M-V": 0.99}, "agreement": "The slab's 4 methods with dispersion agree on the sign, and span 0.15 eV, or 15% of r²SCAN+rVV10's value. RPBE, without dispersion, has the same sign as r²SCAN+rVV10.", "zero_point_term_to_add_eV": {"r²SCAN+rVV10": -0.03}}, {"quantity": "reaction energy before anything leaves", "definition": "The energy of the path's end less that of the reactants apart.", "eV": {"r²SCAN+rVV10": -0.23, "CCSD(T) on a cluster": -0.16, "HSE06-D3(BJ)": -0.22, "rev-vdW-DF2": -0.22, "RPBE": 0.14, "ωB97M-V": -0.16}, "agreement": "The slab's 4 methods with dispersion agree on the sign, and span 0.07 eV, or 30% of r²SCAN+rVV10's value. RPBE, without dispersion, has the opposite sign to r²SCAN+rVV10.", "zero_point_term_to_add_eV": {"r²SCAN+rVV10": 0.05}}, {"quantity": "desorption energy of what leaves", "definition": "The energy of the products apart less that of the path's end. It includes the surface's relaxation afterwards, and no barrier to it was searched for.", "eV": {"r²SCAN+rVV10": 1.22, "CCSD(T) on a cluster": 1.15, "HSE06-D3(BJ)": 1.17, "rev-vdW-DF2": 1.05, "RPBE": -0.1, "ωB97M-V": 1.15}, "agreement": "The slab's 4 methods with dispersion agree on the sign, and span 0.17 eV, or 14% of r²SCAN+rVV10's value. RPBE, without dispersion, has the opposite sign to r²SCAN+rVV10.", "zero_point_term_to_add_eV": {"r²SCAN+rVV10": -0.09}}], "rate_constants": {"about": "log₁₀ of rates in s⁻¹ over one saddle at one site, by harmonic transition-state theory. Each takes its method's energies, and r²SCAN+rVV10's quantum vibrations of the atoms that the zero-point terms cover, with those under 50 cm⁻¹ raised to that. The spread is that of the methods with dispersion. It isn't the whole error, since tunnelling, other paths, anharmonic motion and the other atoms' entropy are left out. None is given where a barrier is too low for the theory, or from a molecule that the method binds by under 3kT. They haven't been checked against measurements, and aren't rates of growth or etching.", "tables": [{"of": "From the gas over saddle 1. It's for a free site and an ideal gas at 1 Torr, and holds while adsorbed molecules mostly desorb again. None is given where they would mostly fill the site.", "rates": [{"celsius": 25, "log10_per_second": {"r²SCAN+rVV10": null, "CCSD(T) on a cluster": -26.5, "HSE06-D3(BJ)": null, "rev-vdW-DF2": -27.8, "RPBE": -46.3, "ωB97M-V": -25.5}}, {"celsius": 250, "log10_per_second": {"r²SCAN+rVV10": -14.3, "CCSD(T) on a cluster": -15.3, "HSE06-D3(BJ)": -16.5, "rev-vdW-DF2": -16.1, "RPBE": -26.6, "ωB97M-V": -14.8}, "spread_in_decades": 2.2}, {"celsius": 600, "log10_per_second": {"r²SCAN+rVV10": -8.6, "CCSD(T) on a cluster": -9.2, "HSE06-D3(BJ)": -9.9, "rev-vdW-DF2": -9.7, "RPBE": -16.0, "ωB97M-V": -8.9}, "spread_in_decades": 1.3}]}, {"of": "From the path's start over saddle 1. The molecule can desorb instead, so this doesn't rank gases by how readily they react.", "rates": [{"celsius": 25, "log10_per_second": {"r²SCAN+rVV10": -25.1, "CCSD(T) on a cluster": -25.6, "HSE06-D3(BJ)": -29.1, "rev-vdW-DF2": -27.7, "RPBE": -41.0, "ωB97M-V": -24.7}, "spread_in_decades": 4.4}, {"celsius": 250, "log10_per_second": {"r²SCAN+rVV10": -9.6, "CCSD(T) on a cluster": -9.9, "HSE06-D3(BJ)": -11.9, "rev-vdW-DF2": -11.1, "RPBE": -18.7, "ωB97M-V": -9.4}, "spread_in_decades": 2.5}, {"celsius": 600, "log10_per_second": {"r²SCAN+rVV10": -1.3, "CCSD(T) on a cluster": -1.5, "HSE06-D3(BJ)": -2.7, "rev-vdW-DF2": -2.2, "RPBE": -6.8, "ωB97M-V": -1.2}, "spread_in_decades": 1.5}]}, {"of": "Backwards from the path's end over saddle 1. The molecule can desorb instead, so this doesn't rank gases by how readily they react.", "rates": [{"celsius": 25, "log10_per_second": {"r²SCAN+rVV10": -16.0, "CCSD(T) on a cluster": -16.5, "HSE06-D3(BJ)": -19.7, "rev-vdW-DF2": -18.9, "RPBE": null, "ωB97M-V": -15.6}, "spread_in_decades": 4.1}, {"celsius": 250, "log10_per_second": {"r²SCAN+rVV10": -4.4, "CCSD(T) on a cluster": -4.7, "HSE06-D3(BJ)": -6.5, "rev-vdW-DF2": -6.0, "RPBE": null, "ωB97M-V": -4.2}, "spread_in_decades": 2.3}, {"celsius": 600, "log10_per_second": {"r²SCAN+rVV10": 1.8, "CCSD(T) on a cluster": 1.6, "HSE06-D3(BJ)": 0.5, "rev-vdW-DF2": 0.8, "RPBE": null, "ωB97M-V": 1.9}, "spread_in_decades": 1.4}]}]}, "notes": ["A separate search over sites and conformers found no product of this equation alone that lies more than 0.05 eV below this path's."], "states": {"about": "All of these are r²SCAN+rVV10's, unless a key names another method. An atom's number is its place in the cell, and a bonded neighbour is any atom within about 1.3 times the sum of the covalent radii, which at a saddle can be a mere contact. Energies count from the surface before the step, with any arriving gas far away. An imaginary wavenumber is from DFT's curvature along a direction that the optimiser's model gave, so its size is a lower limit. Stiff vibrations are the harmonic ones above 1300 cm⁻¹, of the atoms around the reacting bonds alone. A slab's gap and edges are those of the whole thin slab at its k-points, surface states and underside included, so they aren't the material's own. Where a molecule has no bound empty level, its LUMO is a state of its box. The dipole is the whole cell's, and is positive where its positive end is on top.", "in_order": [{"state": "the surface before the step", "is": "a minimum", "lengths_Å": {"Si85–O78": 1.63}, "stiff_vibrations_per_cm": [3475, 3697, 3881], "bonded_neighbours_Å": {"O78": "Si66 1.63, Si85 1.63", "Si85": "O140 1.62, O120 1.63, O148 1.63, O78 1.63"}, "bader_charges_e": {"O78": -1.68, "Si85": 3.34}, "gap_eV": {"r²SCAN+rVV10": 6.32, "HSE06-D3(BJ)": 7.5}, "band_edges_from_the_vacuum_eV": {"r²SCAN+rVV10": {"highest_filled": -7.96, "lowest_empty": -1.63}, "HSE06-D3(BJ)": {"highest_filled": -8.87, "lowest_empty": -1.38}}, "dipole_e_Å": 0.17, "angles_deg": {"Si85–O78–Si66": 147}}, {"state": "the arriving gas", "is": "a molecule of CH₂O₂", "lengths_Å": {"O151–H154": 0.97}, "stiff_vibrations_per_cm": [1303, 1403, 1809, 3030, 3708], "bonded_neighbours_Å": {"O151": "H154 0.97, C152 1.34", "O153": "C152 1.20", "H154": "O151 0.97"}, "bader_charges_e": {"O151": -1.15, "O153": -1.21, "H154": 0.59}, "homo_lumo_gap_eV": {"r²SCAN+rVV10": 6.06, "HSE06-D3(BJ)": 7.47}}, {"state": "the path's start", "is": "a minimum", "energy_eV": -0.76, "lengths_Å": {"Si85–O153": 3.57, "O78–H154": 6.16, "O151–H154": 1.0, "Si85–O78": 1.6}, "stiff_vibrations_per_cm": [1399, 1429, 1725, 3036, 3065, 3218, 3479, 3878], "bonded_neighbours_Å": {"O78": "Si85 1.60, Si66 1.61", "Si85": "O78 1.60, O140 1.62, O120 1.63, O148 1.64", "O151": "H154 1.00, C152 1.30", "O153": "C152 1.22", "H154": "O151 1.00"}, "bader_charges_e": {"O78": -1.68, "Si85": 3.34, "O151": -1.21, "O153": -1.25, "H154": 0.65, "sum over the atoms from the gas": 0.0}, "gap_eV": {"r²SCAN+rVV10": 6.26, "HSE06-D3(BJ)": 7.53}, "dipole_e_Å": 0.51}, {"state": "saddle 1", "is": "a saddle", "energy_eV": 1.35, "lengths_Å": {"Si85–O153": 1.77, "O78–H154": 1.0, "O151–H154": 1.91, "Si85–O78": 1.89}, "angles_deg": {"O78–Si85–O153": 90, "O151–H154–O78": 135, "Si85–O78–H154": 106}, "imaginary_wavenumber_per_cm": 239, "stiff_vibrations_per_cm": [1379, 1406, 1722, 3096, 3241, 3813, 3836, 3848], "bonded_neighbours_Å": {"O78": "H154 1.00, Si66 1.74, Si85 1.89", "Si85": "O120 1.67, O140 1.68, O148 1.68, O153 1.77, O78 1.89", "O151": "C152 1.21", "O153": "C152 1.31, Si85 1.77", "H154": "O78 1.00"}, "bader_charges_e": {"O78": -1.53, "Si85": 3.33, "O151": -1.25, "O153": -1.41, "H154": 0.67}, "gap_eV": {"r²SCAN+rVV10": 5.82, "HSE06-D3(BJ)": 7.07}, "dipole_e_Å": 0.32}, {"state": "intermediate 1", "is": "a minimum", "energy_eV": 1.26, "lengths_Å": {"Si85–O153": 1.76, "O78–H154": 1.03, "O151–H154": 2.51, "Si85–O78": 1.85}}, {"state": "saddle 2", "is": "a saddle", "energy_eV": 1.34, "lengths_Å": {"Si85–O153": 1.75, "O78–H154": 1.02, "O151–H154": 2.8, "Si85–O78": 1.92}, "angles_deg": {"O78–Si85–O153": 86, "O151–H154–O78": 84, "Si85–O78–H154": 107}, "imaginary_wavenumber_per_cm": 52, "stiff_vibrations_per_cm": [1398, 1435, 1736, 2749, 3149, 3812, 3823, 3846], "bonded_neighbours_Å": {"O78": "H154 1.02, Si66 1.71, Si85 1.92", "Si85": "O120 1.67, O148 1.67, O140 1.68, O153 1.75, O78 1.92", "O151": "C152 1.21", "O153": "C152 1.31, Si85 1.75", "H154": "O78 1.02"}, "bader_charges_e": {"O78": -1.54, "Si85": 3.32, "O151": -1.24, "O153": -1.41, "H154": 0.67}, "gap_eV": {"r²SCAN+rVV10": 5.53, "HSE06-D3(BJ)": 6.69}, "dipole_e_Å": 0.19}, {"state": "the path's end", "is": "a minimum", "energy_eV": -0.23, "lengths_Å": {"Si85–O153": 1.68, "O78–H154": 0.98, "O151–H154": 3.66, "Si85–O78": 4.03}, "stiff_vibrations_per_cm": [1307, 1438, 1693, 3107, 3324, 3519, 3738, 3799], "bonded_neighbours_Å": {"O78": "H154 0.98, Si66 1.62", "Si85": "O120 1.60, O140 1.60, O148 1.64, O153 1.68", "O151": "C152 1.22", "O153": "C152 1.31, Si85 1.68", "H154": "O78 0.98"}, "bader_charges_e": {"O78": -1.48, "Si85": 3.33, "O151": -1.24, "O153": -1.42, "H154": 0.64}, "gap_eV": {"r²SCAN+rVV10": 6.14, "HSE06-D3(BJ)": 7.52}, "dipole_e_Å": -0.17}, {"state": "the surface after the step", "is": "a minimum", "lengths_Å": {"O78–H154": 0.98}, "stiff_vibrations_per_cm": [3461], "bonded_neighbours_Å": {"O78": "H154 0.98, Si66 1.63", "H154": "O78 0.98"}, "bader_charges_e": {"O78": -1.49, "H154": 0.65}, "gap_eV": {"r²SCAN+rVV10": 6.27, "HSE06-D3(BJ)": 7.45}, "band_edges_from_the_vacuum_eV": {"r²SCAN+rVV10": {"highest_filled": -8.15, "lowest_empty": -1.88}, "HSE06-D3(BJ)": {"highest_filled": -9.07, "lowest_empty": -1.63}}, "dipole_e_Å": -0.01}, {"state": "the leaving gas", "is": "a molecule of SiCH₄O₅", "lengths_Å": {"Si85–O153": 1.69}, "stiff_vibrations_per_cm": [1409, 1740, 3032, 3631, 3889, 3898], "bonded_neighbours_Å": {"Si85": "O120 1.61, O148 1.61, O140 1.62, O153 1.69", "O151": "C152 1.21", "O153": "C152 1.33, Si85 1.69"}, "bader_charges_e": {"Si85": 3.33, "O151": -1.22, "O153": -1.41}, "homo_lumo_gap_eV": {"r²SCAN+rVV10": 5.98, "HSE06-D3(BJ)": 7.38}}]}, "structures": {"about": "Positions in Å of the reacting groups and the atoms that hold them, with the vacuum along +z. The minima and saddles are r²SCAN+rVV10's. The slab is periodic in its plane, so two bonded atoms may be printed a cell apart.", "the path's start": "Si66 4.17 0.95 12.52; O78 3.86 -0.02 13.77; Si85 3.36 -0.34 15.26; O120 4.28 0.60 16.22; H127 4.23 0.49 17.17; O140 3.67 -1.87 15.69; H147 3.14 -2.67 15.47; O148 1.78 0.06 15.34; H150 1.26 -0.21 16.15; O151 -1.54 -0.40 17.75; C152 -0.34 -0.55 18.26; O153 0.71 -0.56 17.65; H154 -1.52 -0.32 16.75; H155 -0.38 -0.68 19.34", "saddle 1": "Si66 4.15 0.91 12.63; O78 3.61 -0.06 13.96; Si85 3.41 -0.04 15.84; O120 4.63 1.09 15.80; H127 4.85 1.43 16.67; O140 4.34 -1.16 16.66; H147 3.90 -1.96 16.96; O148 2.36 0.97 16.68; H150 1.53 0.54 16.89; O151 2.87 -2.65 14.28; C152 2.14 -2.37 15.20; O153 2.05 -1.16 15.71; H154 3.09 -0.86 13.65; H155 1.50 -3.09 15.71", "saddle 2": "Si66 4.13 0.93 12.62; O78 3.44 0.04 13.91; Si85 3.35 -0.05 15.83; O120 4.55 1.12 15.78; H127 5.00 1.17 16.62; O140 4.25 -0.95 16.92; H147 3.84 -1.74 17.27; O148 2.15 0.92 16.47; H150 1.31 0.46 16.57; O151 3.67 -2.70 14.79; C152 2.55 -2.49 15.21; O153 2.15 -1.30 15.60; H154 2.61 -0.42 13.55; H155 1.79 -3.26 15.31", "the path's end": "Si66 4.14 0.91 12.48; O78 3.82 -0.12 13.69; Si85 1.34 -0.91 16.76; O120 2.20 -0.20 17.90; H127 3.13 -0.47 17.94; O140 0.12 -1.75 17.39; H147 -0.60 -2.12 16.86; O148 0.83 0.17 15.64; H150 -0.13 0.06 15.44; O151 4.34 -1.65 16.77; C152 3.60 -2.13 15.93; O153 2.30 -1.96 15.87; H154 3.04 -0.67 13.49; H155 3.97 -2.77 15.12"}, "run_times": ["search for the lowest product with the learned potential PET-MAD and D3(BJ), 2 runs (150 to 155 atoms): 957 to 1,329 s each on 16 vCPUs (AMD EPYC).", "r²SCAN+rVV10 relaxation, with the learned potential PET-MAD choosing the steps, 13 runs (144 to 155 atoms): 36 to 121 s each on 16 vCPUs (AMD EPYC, Intel Xeon, Intel Xeon 6975P-C).", "r²SCAN+rVV10 single point, with a search for lower electronic states, 18 runs (144 to 155 atoms): 50 to 148 s each on 16 vCPUs (AMD EPYC, Intel Xeon).", "r²SCAN+rVV10 relaxation of a molecule in the DFT code, with the learned potential PET-MAD choosing the steps, 4 runs (3 to 11 atoms): 9 to 153 s each on 8 vCPUs (AMD EPYC, AMD EPYC 9755, Intel Xeon).", "r²SCAN+rVV10 single point of a molecule in the DFT code, with a search for lower electronic states, 4 runs (3 to 11 atoms): 13 to 84 s each on 8 vCPUs (AMD EPYC, Intel Xeon).", "relaxations with the learned potential PET-MAD and D3(BJ) (150 atoms): 761 s on 8 vCPUs (Intel Xeon).", "search for the step's paths with the learned potential PET-MAD and D3(BJ) (155 atoms): 16,869 s on 16 vCPUs (AMD EPYC).", "starts for a second search with the learned potential PET-MAD and D3(BJ) (155 atoms): 341 s on 8 vCPUs (Intel Xeon).", "searches for saddles and their ends with a learned potential, and not DFT (155 atoms): 117 s on one shared H100.", "r²SCAN+rVV10 search for saddles and their ends in the DFT code, with the learned potential PET-MAD choosing the steps (155 atoms): 3,022 s on 16 vCPUs (AMD EPYC 9755).", "first guesses at the step's saddles with the learned potential PET-MAD and D3(BJ) (155 atoms): 828 s on 16 vCPUs (AMD EPYC).", "relaxations with a learned potential, and not DFT (144 atoms): 28 s on one shared H100.", "checks of the proposed structures with the learned potential PET-MAD and D3(BJ) (155 atoms): 97 s on 8 vCPUs (AMD EPYC).", "rev-vdW-DF2 single point of a molecule in the DFT code, with a search for lower electronic states, 2 runs (5 to 11 atoms): 33 to 65 s each on 8 vCPUs (Intel Xeon).", "RPBE single point of a molecule in the DFT code, with a search for lower electronic states, 2 runs (5 to 11 atoms): 18 to 41 s each on 8 vCPUs (Intel Xeon).", "HSE06-D3(BJ) single point of a molecule in the DFT code, with a search for lower electronic states, 2 runs (5 to 11 atoms): 36 to 74 s each on 8 vCPUs (Intel Xeon).", "ωB97M-V single point of a molecule in the DFT code, with a search for lower electronic states, 2 runs (5 to 11 atoms): 121 to 244 s each on 8 vCPUs (Intel Xeon).", "rev-vdW-DF2 single point, with a search for lower electronic states (150 atoms): 78 s on 16 vCPUs (Intel Xeon).", "RPBE single point, with a search for lower electronic states (150 atoms): 28 s on 16 vCPUs (AMD EPYC).", "HSE06-D3(BJ) single point, with a search for lower electronic states (150 atoms): 269 s on 16 vCPUs (AMD EPYC).", "ωB97M-V single point, with a search for lower electronic states (150 atoms): 436 s on 16 vCPUs (AMD EPYC).", "rev-vdW-DF2 single points on 5 structures in the DFT code, with a search for lower electronic states (155 atoms): 488 s on 16 vCPUs (Intel Xeon).", "RPBE single points on 5 structures in the DFT code, with a search for lower electronic states (155 atoms): 172 s on 16 vCPUs (Intel Xeon).", "HSE06-D3(BJ) single points on 5 structures in the DFT code, with a search for lower electronic states (155 atoms): 792 s on 16 vCPUs (AMD EPYC).", "ωB97M-V single points on 5 structures in the DFT code, with a search for lower electronic states (155 atoms): 2,595 s on 16 vCPUs (AMD EPYC).", "r²SCAN+rVV10 force constants by finite differences in the DFT code, 6 runs (144 to 155 atoms): 403 to 1,628 s each on 16 vCPUs (AMD EPYC, Intel Xeon).", "r²SCAN+rVV10 force constants by finite differences in the DFT code, 2 runs (5 to 11 atoms): 206 to 807 s each on 8 vCPUs (Intel Xeon).", "single points of a molecule or a capped cluster in HSE06-D3(BJ), ωB97M-V, r²SCAN+rVV10, in a triple-zeta basis, in the DFT code, 8 runs (5 to 17 atoms): 8 to 30 s each on 8 vCPUs (Intel Xeon).", "CCSD(T) of a molecule or a capped cluster in a triple-zeta basis, with MP2 in a quadruple-zeta one, in the DFT code, 6 runs (11 to 17 atoms): 38 to 101 s each on 16 vCPUs (AMD EPYC, Intel Xeon).", "CCSD(T) of a molecule or a capped cluster in a triple-zeta basis, with MP2 in a quadruple-zeta one, in the DFT code, 2 runs (5 to 6 atoms): 18 to 19 s each on 8 vCPUs (Intel Xeon)."]}